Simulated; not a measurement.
{"formula": "La3IrIn3Sn2", "space_group": "P-62m", "property": "Mössbauer parameters", "of": {"nucleus": "193Ir"}, "method": {"name": "r²SCAN", "program": "dft", "known_error": "These runs use's own PAW data, which differ from the ground state's."}, "notes": ["Spin–orbit coupling is left out, which can move the gradients at and beside Ir, In and Sn. In our tests it moved some heavy elements' by next to nothing, and Bi's in Bi₂Se₃ by over half."], "structure": {"cell": {"a": 7.777, "c": 4.609}, "sites": [["La", "3f", 0.389, 0, 0], ["Ir", "1a", 0, 0, 0], ["In", "3g", 0.7718, 0, 0.5], ["Sn", "2d", "1/3", "2/3", 0.5]], "relaxed_in": "r²SCAN", "starting_structure": "a guess, made by putting other elements into another crystal's structure, and relaxing or resizing it with learned potentials"}, "values": {"sites": {"Ir": {"isomer_shift_mm_per_s": 0.22, "quadrupole_splitting_mm_per_s": 1.08, "Vzz_1e21_V_per_m2": 7.0, "asymmetry": 0, "Vzz_axis": "along c"}}}, "ground_state": {"method": "r²SCAN", "program": "dft", "energy_above_hull_meV_per_atom": 0, "magnetic_order": "none"}, "notes_on_the_results": {"notes": ["The parameters are for atoms at rest. Velocities are for the γ ray of 73 keV. The splitting has the sign of eQVzz, for the ground level's tabulated quadrupole moment Q of +751 mb (Stone, IAEA, INDC(NDS)-0833, 2021).", "By Löwdin's projections in the DFT code, Ir's d orbitals hold 8.03 electrons, and dxy + dx²−y² − (dxz + dyz)/2 − dz² is +0.16, with z along the axis of Vzz. These counts move charge from anions to cations, so they compare only between sites with like neighbours, and to about 0.03 electron. A positive imbalance makes Vzz more positive, but uneven p orbitals, which aren't counted, often outweigh it.", "The isomer shift is against Ir metal, from the density at the nucleus by a straight line that is fitted to the measured shifts of 7 sites. So few sites make the known error itself unsure, and five of them are complex ions, which we calculated in salts of our own choice."]}, "run_times": {"this_property": ["r²SCAN single point with electric field gradients (9 atoms, 2,178 k-points): 2.9 min on 4 vCPUs (Intel Xeon).", "r²SCAN single point with electric field gradients on a coarser k-mesh as a check (9 atoms, 896 k-points): 38 s on 4 vCPUs (Intel Xeon).", "r²SCAN single point (9 atoms, 539 k-points): 39 s on 4 vCPUs (AMD EPYC).", "Together these used 17 vCPU-minutes."]}}